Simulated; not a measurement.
{"formula": "Na5PaS5", "space_group": "C2/m", "property": "electric field gradients and quadrupole couplings", "method": {"name": "r²SCAN", "program": "dft", "known_error": "In our tests on 74 crystals, 83 quadrupole couplings of various elements lay typically 10% from the measured ones, and within 25% four times in five, though small ones can be far off."}, "notes": ["The gradients are for atoms at rest. Vzz is the tensor's principal value of largest size. A coupling is the size of eQVzz/h, for the isotope's tabulated quadrupole moment Q (Stone, IAEA, INDC(NDS)-0833, 2021). A site's number counts its element's sites in the structure's order. The gradients are calculated with harder PAW data than usual, which can change the gradients at elements other than Pa by about a tenth.", "Spin–orbit coupling is left out, which can move the gradients at and beside Pa. In our tests it moved some heavy elements' by next to nothing, and Bi's in Bi₂Se₃ by over half.", "The remaining notes are on the crystal's structure and ground state.", "Few compounds of Pa have been made, so a missing competing phase is likelier than usual.", "The gap in r²SCAN is typically 20 to 30% too narrow, by our tests.", "With spin–orbit coupling a gap in r²SCAN is usually too narrow, so it needn't be nearer the real one than the gap without."], "structure": {"cell": {"a": 13.175, "b": 5.488, "c": 7.899, "beta": 108.44}, "sites": [["Na", "2a", 0, 0, 0], ["Na", "4i", 0.3051, 0, 0.1728], ["Na", "4i", 0.3171, 0, 0.6406], ["Pa", "2c", 0, 0, 0.5], ["S", "2d", 0, 0.5, 0.5], ["S", "4i", 0.1429, 0, 0.3317], ["S", "4i", 0.1531, 0, 0.812]], "relaxed_in": "r²SCAN", "starting_structure": "a calculated one from the Open Quantum Materials Database"}, "values": {"sites": {"Na1": {"Vzz_1e21_V_per_m2": 2.55, "asymmetry": 0.44, "isotope": "23Na", "quadrupole_coupling_size_MHz": 6.41, "highest_NQR_line_MHz": 3.31}, "Na2": {"Vzz_1e21_V_per_m2": -0.91, "asymmetry": 0.8, "isotope": "23Na", "quadrupole_coupling_size_MHz": 2.29, "highest_NQR_line_MHz": 1.26}, "Na3": {"Vzz_1e21_V_per_m2": 0.86, "asymmetry": 0.6, "isotope": "23Na", "quadrupole_coupling_size_MHz": 2.15, "highest_NQR_line_MHz": 1.14}, "Pa": {"Vzz_1e21_V_per_m2": 21.6, "asymmetry": 0.21, "Vzz_axis": "along b (towards a neighbouring S)"}, "S1": {"Vzz_1e21_V_per_m2": 0.89, "asymmetry": 0.53, "isotope": "33S", "quadrupole_coupling_size_MHz": 1.49, "highest_NQR_line_MHz": 0.779}, "S2": {"Vzz_1e21_V_per_m2": 1.38, "asymmetry": 0.19, "isotope": "33S", "quadrupole_coupling_size_MHz": 2.32, "highest_NQR_line_MHz": 1.17}, "S3": {"Vzz_1e21_V_per_m2": 0.74, "asymmetry": 0.5, "isotope": "33S", "quadrupole_coupling_size_MHz": 1.25, "highest_NQR_line_MHz": 0.65}}}, "ground_state": {"method": "r²SCAN", "program": "dft", "energy_above_hull_meV_per_atom": 11, "magnetic_order": "none"}, "run_times": {"this_property": ["r²SCAN single point with electric field gradients (11 atoms, 180 k-points, 800 eV cutoff): 78 s on 4 vCPUs (Intel Xeon)."]}}